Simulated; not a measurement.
{"series": "Responses to fields and strains: ZrO2 with 4 Y on cation sites and 2 anion vacancies, in a cell of 32 formula units, as a (001) film", "what_changes": "the strain", "about": "These values are gathered from the members' own records, and the series may have further members that aren't given here. A pair of members is compared in the methods that have both. The methods disagree on it if two put it in opposite orders, each by more than any stated margin, and it's otherwise too close to tell if one is within that margin. Signs are counted likewise. A percentage is null where the mean size is within the margin. Agreement between methods doesn't show that they're right.", "quantities": [{"quantity": "the polar phase's static permittivity normal to the film", "methods_and_checks": ["DFT, for one domain at 0 K, from structures that the learned potential PET-MAD proposed. Each functional has its own relaxations. Against measurements, the static permittivity of stress-free cells in r²SCAN+rVV10 had errors of −31 to +145% (8 values) in HfO2 and its alloys and −11 to +27% (6 values) in ZrO2 and its alloys."], "agreement": {"margin": 0.4, "all methods": {"on_each_pair's_order": {"agree": 2, "disagree": 1}}, "r²SCAN against r²SCAN+rVV10": {"on_each_pair's_order": {"agree": 2, "disagree": 1}, "mean_difference": -4.13, "mean_absolute_difference_as_percent_of_the_mean_size": 13.2}, "PBEsol against r²SCAN+rVV10": {"on_each_pair's_order": {"agree": 3, "disagree": 0}, "mean_difference": -0.267, "mean_absolute_difference_as_percent_of_the_mean_size": 1.6}, "LDA against r²SCAN+rVV10": {"on_each_pair's_order": {"agree": 1, "disagree": 0}, "mean_difference": 2.95, "mean_absolute_difference_as_percent_of_the_mean_size": 13.5}}}, {"quantity": "the polar phase's e33, in C/m²", "methods_and_checks": ["DFT, for one domain at 0 K, from structures that the learned potential PET-MAD proposed. Each functional has its own relaxations. Signs are for an axis along the polarisation, as counted from the fluorite structure. This quantity wasn't checked against measurements in HfO2 or ZrO2."]}, {"quantity": "the polar phase's d33 with its plane clamped, in pm/V", "methods_and_checks": ["DFT, for one domain at 0 K, from structures that the learned potential PET-MAD proposed. Each functional has its own relaxations. Signs are for an axis along the polarisation, as counted from the fluorite structure. This quantity wasn't checked against measurements in HfO2 or ZrO2."]}, {"quantity": "the monoclinic phase's static permittivity normal to the film, with its long axis (when stress-free) along the film's normal and its twofold axis in the film's plane", "methods_and_checks": ["DFT, for one domain at 0 K, from structures that the learned potential PET-MAD proposed. Each functional has its own relaxations. Against measurements, the static permittivity of stress-free cells in r²SCAN+rVV10 had errors of −31 to +145% (8 values) in HfO2 and its alloys and −11 to +27% (6 values) in ZrO2 and its alloys."], "agreement": {"margin": 0.2, "all methods": {"on_each_pair's_order": {"agree": 1, "disagree": 0}}, "r²SCAN against r²SCAN+rVV10": {"on_each_pair's_order": {"agree": 1, "disagree": 0}, "mean_difference": 0.4, "mean_absolute_difference_as_percent_of_the_mean_size": 2.4}, "PBEsol against r²SCAN+rVV10": {"on_each_pair's_order": {"agree": 1, "disagree": 0}, "mean_difference": 0.65, "mean_absolute_difference_as_percent_of_the_mean_size": 3.9}, "LDA against r²SCAN+rVV10": {"on_each_pair's_order": {"agree": 1, "disagree": 0}, "mean_difference": -0.3, "mean_absolute_difference_as_percent_of_the_mean_size": 1.8}}}, {"quantity": "the tetragonal phase's static permittivity normal to the film, with its fourfold axis in the film's plane"}]}